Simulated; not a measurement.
{"formula": "C16H11Cl4CsO6", "space_group": "P-1", "property": "spin–orbit splittings at the band edges", "method": {"name": "r²SCAN with spin–orbit coupling", "program": "dft", "known_error": "In our tests on 11 semiconductors with no atom heavier than tellurium, r²SCAN's split-off energies were typically 5% under the measured ones (in Carrier and Wei, arXiv:cond-mat/0403409), while its gaps are usually too narrow, and its spin splittings have had only one test against measurement (Sakano et al., arXiv:1205.3005)."}, "notes": ["The bands, and so the gap, were made self-consistent with spin–orbit coupling, with no atom moved.", "The crystal has an inversion, which with time reversal keeps every level twofold, so no band's spins are split.", "Coordinates of k are in the reciprocal axes of the conventional cell.", "The remaining notes are on the crystal's structure and ground state.", "The gap in r²SCAN+rVV10 is typically 20 to 30% too narrow, by our tests."], "values": {"r²SCAN_gap_without_the_coupling_eV": 3.71, "r²SCAN_gap_with_the_coupling_eV": 3.71, "valence_top_at": "near k = (0.5, −0.21, 0)", "conduction_bottom_at": "zone-boundary point k = (0, 0, 0.5)", "valence_spin_splitting_meV": 0, "valence_spin_splitting_coefficient_α_eV_Å": 0, "conduction_spin_splitting_meV": 0, "conduction_spin_splitting_coefficient_α_eV_Å": 0}, "structure": {"cell": {"a": 4.842, "b": 7.16, "c": 14.808, "alpha": 99.39, "beta": 94.04, "gamma": 106.13}, "sites": [["Cs", "1a", 0, 0, 0], ["H", "1c", 0, 0.5, 0], ["H", "2i", 0.1421, 0.5597, 0.7381], ["H", "2i", 0.2235, 0.4516, 0.3877], ["H", "2i", 0.3248, 0.5451, 0.8827], ["H", "2i", 0.341, 0.9442, 0.6223], ["H", "2i", 0.5002, 0.5419, 0.2099], ["C", "2i", 0.0305, 0.5763, 0.2867], ["C", "2i", 0.0449, 0.7432, 0.2478], ["C", "2i", 0.2371, 0.5813, 0.3578], ["C", "2i", 0.275, 0.9151, 0.2823], ["C", "2i", 0.3941, 0.6231, 0.0831], ["C", "2i", 0.3907, 0.4186, 0.8495], ["C", "2i", 0.4625, 0.7529, 0.3899], ["C", "2i", 0.4844, 0.9211, 0.3522], ["O", "2i", 0.1469, 0.2485, 0.8211], ["O", "2i", 0.1718, 0.4692, 0.0548], ["O", "2i", 0.4323, 0.7841, 0.0596], ["Cl", "2i", 0.2935, 0.1279, 0.2387], ["Cl", "2i", 0.2793, 0.2395, 0.5212]], "relaxed_in": "r²SCAN+rVV10", "starting_structure": "a measured one from the Crystallography Open Database"}, "ground_state": {"method": "r²SCAN+rVV10", "program": "dft", "energy_above_hull_meV_per_atom": 271, "magnetic_order": "none"}, "notes_on_the_results": {"notes": ["Without the coupling, neither edge is a threefold level that lies clear of the other bands, so no split-off energy is given."]}, "run_times": {"this_property": ["r²SCAN single point, 2 runs (38 atoms): 12 s (24 k-points) and 16 s (96 k-points) on 16 vCPUs (AMD EPYC).", "r²SCAN single point with band energies, 2 runs (38 atoms, 24 k-points): 14 s (bands at 52 k-points) and 19 s (bands at 102 k-points) on 16 vCPUs (AMD EPYC).", "r²SCAN+SOC single point with band energies (38 atoms, 24 k-points, with a search for the band edges over many further k-points): 21 s on 16 vCPUs (AMD EPYC).", "Together these used 22 vCPU-minutes."]}}